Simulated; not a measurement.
{"formula": "MgSiP2", "space_group": "Pna2_1", "property": "point defect", "of": {"defect": "interstitial Si"}, "method": {"name": "HSE06 supercell at one k-point, with the atoms held where r²SCAN left them after a search in PBEsol, and corrected for its size", "program": "VASP 6.6.1, with our DFT code for the band gap and the permittivities, and pydefect 0.10.1 for the correction"}, "notes": ["Charges from +4 to −2 were calculated, in a supercell of 64 atoms whose images lie 12.2 Å apart. There, at one mean-value k-point, away from Γ, VASP relaxed 26 defect structures with PBEsol, and then, with r²SCAN, the best at each charge that the defect held. A relaxation stops, often at its first step in the second functional, once it is predicted to gain under 4 meV more in the first or 8 meV in the second, and that gain is counted. One that runs out of steps may have up to 50 meV left. The size correction (after Kumagai and Oba) uses a static permittivity of 9.7 to 10.4 by axis.", "VASP then ran HSE06 on six of the defect's structures and on the perfect cell, with the atoms held. Those are the states that were stable in r²SCAN or might become so, and the hybrid hasn't tested any other charge. The valence-band top is the perfect cell's highest level, moved by r²SCAN's step from its k-point to the true top, and the gap of 2.5 eV is HSE06's by our DFT code.", "Each charge's spin was chosen at a k-point that splits degenerate levels, and in PBEsol unless another came close there, so a higher one may be the true one. Only its likeliest places were calculated, so a lower one may have been missed. Only the nearest neighbours are listed, so longer bonds may be left out.", "The remaining notes are on the crystal's structure and ground state.", "The gap in r²SCAN is typically 20 to 30% too narrow, by our tests."], "caution": "Some of these results are doubtful; see the notes after them.", "values": {"host_band_gap_eV": 2.54, "stable_charges": null, "transition_levels": [{"charges": "+2/+1", "above_valence_band_eV": 1.42, "below_conduction_band_eV": 1.12}, {"charges": "+1/-1", "above_valence_band_eV": null, "below_conduction_band_eV": null}, {"charges": "-1/-2", "above_valence_band_eV": 2.2, "below_conduction_band_eV": 0.34}]}, "structure": {"cell": {"a": 6.574, "b": 8.04, "c": 6.349}, "sites": [["Mg", "4a", 0.0881, 0.1205, 0], ["Si", "4a", 0.0694, 0.626, 0.0038], ["P", "4a", 0.0524, 0.6072, 0.3593], ["P", "4a", 0.1029, 0.1458, 0.3997]], "relaxed_in": "r²SCAN", "starting_structure": "a calculated one from the Alexandria database"}, "ground_state": {"method": "r²SCAN", "program": "our DFT code", "energy_above_hull_meV_per_atom": 0, "magnetic_order": "none"}, "notes_on_the_results": {"notes": ["The study in r²SCAN has these doubts. At a charge of 0 the search missed a lower structure, that of the next charge, so its energy and levels aren't settled. That charge may be the lowest in mid-gap, so the energy there isn't settled. The hybrid ran only on its structures, so a level beside a charge of 0 isn't settled here either.", "As the Fermi level rises through the gap, the defect's charge seems to go from +2 to +1, then −1, then −2. (+2/+1) lies 1.42 eV above the valence-band top and 1.12 eV below the conduction-band bottom. (+1/−1) isn't settled, and came out 1.50 eV above the valence-band top and 1.05 eV below the conduction-band bottom. It takes more than one electron at once (negative U), and there the charge 0 lies 0.18 eV higher. (−1/−2) lies 2.20 eV above the valence-band top and 0.34 eV below the conduction-band bottom.", "Counting from the valence-band top, the study from r²SCAN's energies, in the same gap, has (+2/+1) at 1.40 eV; (+1/−1) at 1.50 eV; (−1/−2) at 2.23 eV. Not all of that study's levels are settled.", "At a charge of +2, it has 5 P at 2.44 to 2.89 Å, 2 Mg at 2.72 to 2.81 Å and 1 Si at 2.73 Å. At a charge of +1, with one unpaired electron and 42% of the atoms' spin on one Si, it has 3 P at 2.36 to 2.73 Å, 2 Mg at 2.73 to 2.80 Å and 1 Si at 2.75 Å. At a charge of −1, with one unpaired electron and 49% of the atoms' spin on one Si, it has 1 P at 2.22 Å and 1 Si at 2.28 Å, and one P atom has moved 1.0 Å away from it. At a charge of −2, it has 2 Si at 2.28 to 2.38 Å, 1 P at 2.30 Å and 3 Mg at 2.81 to 3.03 Å, and one P atom has moved 1.4 Å away from it.", "HSE06 often makes so wide a gap too narrow, by a few tenths of an eV or, in the widest, by over 2 eV, so levels may lie further from one edge or both than is given, and one just inside the true gap may be missed.", "Another form of this crystal is 2 meV per atom lower, so this one may be unstable to a distortion that this supercell can't hold."], "on_the_method": {"known_error": "This sort of defect wasn't checked systematically, but donors' levels deeper than 0.1 eV were 0.3 eV from measured ones on average, and anion vacancies' 0.5 eV."}}, "run_times": {"this_property": ["Our DFT code, r²SCAN single point (16 atoms, 36 k-points): 12 s on 4 vCPUs (AMD EPYC).", "Our DFT code, HSE06 single point with band energies (16 atoms, 36 k-points, bands at 6 k-points): 2.0 min on 16 vCPUs (AMD EPYC).", "Our DFT code, r²SCAN single point with band energies (16 atoms, 64 k-points, bands at 4 k-points): 15 s on 4 vCPUs (AMD EPYC).", "Our DFT code, r²SCAN DFPT Γ-point phonons, permittivity and Born charges with their ground state (16 atoms, 48 k-points, 180-point k-mesh for the density and further k-points of its own for the field's response): 90 s on 16 vCPUs (AMD EPYC).", "pydefect, finite-size charge corrections, 32 runs: 2 to 3 s each on 4 vCPUs, summing to 65 s.", "Its runs, timed or not, include those on the perfect crystal, and the semilocal search for the defect's structures."]}}